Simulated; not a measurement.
{"material": "Nb2Be17", "space_group": "R-3m (166)", "method": "Plane-wave PAW DFT in our DFT code, on a perfect, fully ordered crystal, which may really be disordered, or stable only at another pressure or temperature. The main method, r²SCAN, relaxed it at 0 K within its space group, and searched its primitive cell for a lower electronic or magnetic state. Its Fermi surface is in r²SCAN, PBEsol, LAK (the meta-GGA of Lebeda, Aschebrock and Kümmel), HSE06 and r²SCAN with spin–orbit coupling, all from that structure and any moments, with no further search. Spin–orbit coupling is left out unless it's named. The interpolated bands were cut into sheets at a row of energies, for a thermal mean at 295 K, and Chambers's formula was summed over the electrons' semiclassical orbits on them, without magnetic breakdown. Except in any section on phonons, the scattering isn't calculated. Every state is assumed to have either the same mean free path λ or the same relaxation time, whose size then cancels from the weak-field Hall coefficient. In r²SCAN with spin–orbit coupling the sheets are the program's coarser ones, since the run with the usual ones failed. The Hall tensors for assumed scattering in r²SCAN with spin–orbit coupling, at 295 K, and any bands' parts of them, come instead from further runs, in which our own code summed the weak-field limit of Chambers's formula over the sheets' triangles, with no orbits. Those sheets were cut at the usual accuracy, though in r²SCAN with spin–orbit coupling without the program's optional refinement.", "definitions": "The Hall tensor R is that of E = (R B) × J, and is negative for electrons. Its mean is a third of its trace. The Hall density is 1/|eR|, from that mean, and counts the carriers only for a single round pocket. ρλ is the resistivity times an equal path, and its mean is that of the mean conductivity. The Hall mobility is the size of the mean R over the mean resistivity, so in an anisotropic metal it mixes directions. It's left out where the anisotropy is extreme, or puts it above the mobility for every choice of axes. The ballistic conductance is per area of the named plane. x lies along a, y in the plane of a and b, and z at right angles to both.", "tests": "Our tests, as shares of a Hall tensor's largest component (or of 0.5e-10 m³/C, if that is more), for assumed scattering: in the main method, finer meshes and sheets moved about 4,000 metals' tensors at 0 K by a median 0.3%, about one in 100 by over 10%, and the worst by 56%. Our own sum over the triangles stands in for the orbits where the usual sheets failed, where ρλ differs over tenfold between directions, or where the tensors at 0 and 295 K lie very far apart. In PBEsol, VASP with BoltzTraP2 repeated 131 cells of up to 8 atoms within a median 2.5% for equal paths and 5% for equal times, though a tenth were over about 20% off, and the worst 73%. The finer settings moved the mean transverse magnetoresistance at 100 T nm by a median 0.3% of itself and up to 20%, where it's over 0.001%. HSE06's k-mesh is twice as coarse as the others', and neither it nor the phonons' meshes were tested.", "lab_check": "Our Hall coefficients missed their lab check, which was fixed beforehand for equal paths. In 15 nonmagnetic compounds at room temperature, two of them silicides and none an aluminide, the main method's differed from the measured ones by a median 59%, with one sign wrong, and 5 of 14 elements' signs were wrong too. For equal times the compounds' differed by 57%, with no sign wrong. With the phonons' own scattering they differed by 39%, with no sign wrong, in the 14 that gave a value. Most of the measurements are of films or were read off figures, and three doubtful ones were left out. Other studies of three of our worst misses, which we looked for only afterwards, differ from those used by up to tenfold and lie nearer to ours, so these figures may overstate our errors up to twofold.", "series": ["The Be–Nb system: Hall coefficients", "Crystals in R-3m with 2+3+6+6 Be and 2 X in the primitive cell: Hall coefficients"], "doubts": ["Some of these results are doubtful; see the notes after them."], "with_the_phonons'_scattering": "Its phonons weren't calculated, so its stability is unchecked too.", "Hall_coefficient_at_295_K_for_assumed_scattering_1e-10_m3_C": {"r²SCAN": {"equal_mean_free_paths": {"field along a": 4.11, "field along c": 0.694, "mean": 2.97}, "equal_relaxation_times": {"field along a": 4.81, "field along c": 1.08, "mean": 3.57}}, "PBEsol": {"equal_mean_free_paths": {"field along a": 4.21, "field along c": 0.679, "mean": 3.03}, "equal_relaxation_times": {"field along a": 4.93, "field along c": 1.17, "mean": 3.67}}, "LAK": {"equal_mean_free_paths": {"field along a": 4.11, "field along c": 0.765, "mean": 3.0}, "equal_relaxation_times": {"field along a": 4.87, "field along c": 1.11, "mean": 3.62}}, "HSE06": {"equal_mean_free_paths": {"field along a": 4.09, "field along c": 0.83, "mean": 3.0}, "equal_relaxation_times": {"field along a": 4.79, "field along c": 1.11, "mean": 3.56}}, "r²SCAN with spin–orbit coupling": {"equal_mean_free_paths": {"field along a": 4.09, "field along c": 0.721, "mean": 2.97}, "equal_relaxation_times": {"field along a": 4.72, "field along c": 1.08, "mean": 3.5}}}, "its_mean_for_equal_paths": {"sign": "All 5 methods with a value have it positive, though they share that assumption.", "range_across_methods_1e-10_m3_C": 0.06, "as_percent_of_their_mean_size": 2.0}, "from_that_mean": {"r²SCAN": {"sign": "as of holes", "Hall_density_1e22_per_cm3": 2.1, "Hall_density_per_atom": 0.186, "Hall_mobility_for_each_nm_of_path_cm2_V_s": 1.96}, "PBEsol": {"sign": "as of holes", "Hall_density_1e22_per_cm3": 2.06, "Hall_density_per_atom": 0.182, "Hall_mobility_for_each_nm_of_path_cm2_V_s": 1.99}, "LAK": {"sign": "as of holes", "Hall_density_1e22_per_cm3": 2.08, "Hall_density_per_atom": 0.184, "Hall_mobility_for_each_nm_of_path_cm2_V_s": 1.97}, "HSE06": {"sign": "as of holes", "Hall_density_1e22_per_cm3": 2.08, "Hall_density_per_atom": 0.184, "Hall_mobility_for_each_nm_of_path_cm2_V_s": 1.97}, "r²SCAN with spin–orbit coupling": {"sign": "as of holes", "Hall_density_1e22_per_cm3": 2.1, "Hall_density_per_atom": 0.186, "Hall_mobility_for_each_nm_of_path_cm2_V_s": 1.96}}, "by_band_in_r²SCAN_for_equal_paths": {"about": "The bands near the Fermi level, upwards in energy, but for those with next to no part. Two that a screw axis sticks together on a face of the zone count as one.", "bands": [{"percent_of_the_conductivity": 6.4, "part_of_the_mean_Hall_coefficient_1e-10_m3_C": 1.17}, {"percent_of_the_conductivity": 45.5, "part_of_the_mean_Hall_coefficient_1e-10_m3_C": 2.37}, {"percent_of_the_conductivity": 48.1, "part_of_the_mean_Hall_coefficient_1e-10_m3_C": -0.566}]}, "magnetoresistance": {"about": "The rise of the resistivity in a field, in % and to no finer than 0.001, for equal paths. It depends only on the field times the path. A mean is over fields and currents along x, y and z. These values have no lab check.", "transverse_mean": {"r²SCAN": {"100 T nm": 1.9, "1000 T nm": 46.0}, "PBEsol": {"100 T nm": 1.8, "1000 T nm": 46.0}, "LAK": {"100 T nm": 1.8, "1000 T nm": 45.0}, "HSE06": {"100 T nm": 1.8, "1000 T nm": 44.0}, "r²SCAN with spin–orbit coupling": {"100 T nm": 1.7, "1000 T nm": 45.0}}, "longitudinal_mean": {"r²SCAN": {"100 T nm": 1.2, "1000 T nm": 34.0}, "PBEsol": {"100 T nm": 1.2, "1000 T nm": 34.0}, "LAK": {"100 T nm": 1.2, "1000 T nm": 34.0}, "HSE06": {"100 T nm": 1.2, "1000 T nm": 33.0}, "r²SCAN with spin–orbit coupling": {"100 T nm": 1.1, "1000 T nm": 34.0}}, "in_r²SCAN_at_100_T_nm": {"field along x": {"current along x": 1.3, "current along y": 2.1, "current along z": 1.9}, "field along y": {"current along x": 2.0, "current along y": 1.3, "current along z": 1.9}, "field along z": {"current along x": 1.6, "current along y": 1.6, "current along z": 1.1}}}, "Fermi_surface": {"r²SCAN": {"rho_lambda_1e-16_ohm_m2": {"along a": 15.7, "along c": 14.1, "mean": 15.1}, "mean_speed_1e5_m_s": 6.12, "ballistic_conductance_1e15_S_m2": {"(0001)": 0.516, "(10-10)": 0.483, "(11-20)": 0.481, "(10-11)": 0.5}}, "PBEsol": {"rho_lambda_1e-16_ohm_m2": {"along a": 15.8, "along c": 14.1, "mean": 15.2}, "mean_speed_1e5_m_s": 5.74, "ballistic_conductance_1e15_S_m2": {"(0001)": 0.514, "(10-10)": 0.481, "(11-20)": 0.479, "(10-11)": 0.498}}, "LAK": {"rho_lambda_1e-16_ohm_m2": {"along a": 15.8, "along c": 14.1, "mean": 15.2}, "mean_speed_1e5_m_s": 6.23, "ballistic_conductance_1e15_S_m2": {"(0001)": 0.514, "(10-10)": 0.48, "(11-20)": 0.477, "(10-11)": 0.497}}, "HSE06": {"rho_lambda_1e-16_ohm_m2": {"along a": 15.8, "along c": 14.1, "mean": 15.2}, "mean_speed_1e5_m_s": 6.91, "ballistic_conductance_1e15_S_m2": {"(0001)": 0.515, "(10-10)": 0.48, "(11-20)": 0.477, "(10-11)": 0.497}}, "r²SCAN with spin–orbit coupling": {"rho_lambda_1e-16_ohm_m2": {"along a": 15.8, "along c": 14.1, "mean": 15.2}, "mean_speed_1e5_m_s": 6.07, "ballistic_conductance_1e15_S_m2": {"(0001)": 0.515, "(10-10)": 0.482, "(11-20)": 0.479, "(10-11)": 0.498}}}, "at_0_K": {"Hall_coefficient_1e-10_m3_C": {"r²SCAN": {"equal_mean_free_paths": {"field along a": 4.07, "field along c": 0.751, "mean": 2.96}, "equal_relaxation_times": {"field along a": 4.76, "field along c": 1.07, "mean": 3.53}}}, "largest_change_of_a_component_with_finer_meshes_and_sheets_in_r²SCAN": {"equal_mean_free_paths": {"1e-10_m3_C": 0.006, "percent_of_the_largest_component": 0.2}, "equal_relaxation_times": {"1e-10_m3_C": 0.012, "percent_of_the_largest_component": 0.3}}}, "copper_calculated_likewise": {"Hall_coefficient_at_295_K_1e-10_m3_C": {"with_the_phonons'_scattering": {"r²SCAN": -0.399, "PBEsol": -0.389, "RPBE": -0.477}, "equal_mean_free_paths": {"r²SCAN": -0.357, "PBEsol": -0.358, "LAK": -0.35, "HSE06": -0.375}, "equal_relaxation_times": {"r²SCAN": -0.452, "PBEsol": -0.453, "LAK": -0.444, "HSE06": -0.472}}, "transverse_magnetoresistance_at_100_T_nm_percent": {"r²SCAN": 0.027, "PBEsol": 0.027, "LAK": 0.027, "HSE06": 0.028}}, "structure_in_r²SCAN": {"conventional_cell": {"lengths_A": [7.3699, 7.3699, 10.7236], "angles_deg": [90.0, 90.0, 120.0]}, "primitive_vectors_A": [[3.685, 2.1275, 3.5745], [-3.685, 2.1275, 3.5745], [0.0, -4.255, 3.5745]], "fractional_sites": [["Nb", 0.34, 0.34, 0.34], ["Nb", 0.66, 0.66, 0.66], ["Be", 0.0989, 0.0989, 0.0989], ["Be", 0.9011, 0.9011, 0.9011], ["Be", 0.0, 0.0, 0.5], ["Be", 0.5, 0.0, 0.0], ["Be", 0.0, 0.5, 0.0], ["Be", 0.2943, 0.7057, 0.0], ["Be", 0.0, 0.2943, 0.7057], ["Be", 0.7057, 0.0, 0.2943], ["Be", 0.7057, 0.2943, 0.0], ["Be", 0.0, 0.7057, 0.2943], ["Be", 0.2943, 0.0, 0.7057], ["Be", 0.6531, 0.1606, 0.6531], ["Be", 0.6531, 0.6531, 0.1606], ["Be", 0.1606, 0.6531, 0.6531], ["Be", 0.3469, 0.8394, 0.3469], ["Be", 0.8394, 0.3469, 0.3469], ["Be", 0.3469, 0.3469, 0.8394]]}, "notes_on_the_results": {"doubts": ["In HSE06 the program warned of a possible lower state, with a gap or unpaired spins, though true metals can get that warning too. None was searched for."]}, "run_times": ["r²SCAN relaxation of the crystal, with a search for lower electronic states, in our DFT code (19 atoms): 95 s on 32 vCPUs (AMD EPYC).", "r²SCAN Fermi sheets at 295 K, with their orbits in a magnetic field, in our DFT code (19 atoms): 689 s on 16 vCPUs (Intel Xeon).", "r²SCAN Fermi sheets at 0 K, with their orbits in a magnetic field, in our DFT code, 2 runs (19 atoms): 30 to 58 s each on 16 vCPUs (Intel Xeon).", "PBEsol Fermi sheets at 295 K, with their orbits in a magnetic field, in our DFT code (19 atoms): 120 s on 16 vCPUs (AMD EPYC).", "LAK Fermi sheets at 295 K, with their orbits in a magnetic field, in our DFT code (19 atoms): 126 s on 16 vCPUs (AMD EPYC).", "HSE06 Fermi sheets at 295 K, with their orbits in a magnetic field, in our DFT code (19 atoms): 109 s on 16 vCPUs (AMD EPYC 9R45).", "r²SCAN with spin–orbit coupling Fermi sheets at 295 K, with their orbits in a magnetic field, in our DFT code, in which at least one calculation stopped for want of memory: 85 s on 16 vCPUs (AMD EPYC).", "r²SCAN with spin–orbit coupling Fermi sheets at 295 K, with their orbits in a magnetic field, in our DFT code (19 atoms): 26 s on 16 vCPUs (AMD EPYC).", "r²SCAN with spin–orbit coupling Fermi sheets at 295 K, for the sum over their triangles, in our DFT code (19 atoms): 120 s on 16 vCPUs (Intel Xeon)."]}